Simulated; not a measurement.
{"formula": "BaZnB2O5", "space_group": "C2", "property": "orbital make-up of the electronic states", "method": {"name": "r²SCAN, with Löwdin's projections of the states", "program": "our DFT code", "known_error": "In our tests on 61 crystals, our DFT code and VASP agreed within 0.05 eV on a centre and 1 point on a share nine times in ten, but another choice of orbitals often changes a share by 10 to 60% of itself, and typically moves a centre by 0.1 eV, or by 0.3 for an early metal's d and 0.7 for a metal's p."}, "notes": ["Our DFT code projects the states on free atoms' orbitals, made orthogonal by Löwdin's method, and our own script averages over energy, so counts and shares are approximate.", "A shell's centre is the mean energy of the middle 80% of its filled states, over all its element's atoms, and its marks are the means around their 10% and 90% points. Its count includes its share of the bonds, so a formally empty shell has one too.", "What a shell has below the lowest energy that is counted, as in the 2s bands of N, O and F, is left out, so its count can be short.", "In our tests against measurement (in arXiv:1505.05245 and arXiv:2007.11150), r²SCAN put the d states of Zn and Cd 1.6 to 3.2 eV too high.", "Energies are from the valence-band top, and states are counted down to −12 eV, or −17 for Ba 5p and Zn 3d. A shell may have gaps between its marks, so its centre is a mean and needn't be a level. Weight in a distant band can pull a mark far out, and the centre too.", "The shares of the highest filled and the lowest empty state are means over any states that are degenerate with them. Those within 0.3 eV can differ, since a flatter band nearby can outweigh that state.", "The empty d shell of Ba is projected on for the shares, and not for the counts.", "The d shell of Ba is wide enough to take in part of the neighbours' states, so its weight in the filled states can be too high.", "These states are calculated without spin–orbit coupling, which would split Ba 5p.", "The remaining notes are on the crystal's structure and ground state.", "The gap in r²SCAN is typically 20 to 30% too narrow, by our tests."], "caution": "Some of these results are doubtful; see the notes after them.", "structure": {"cell": {"a": 6.281, "b": 9.171, "c": 4.164, "beta": 99}, "sites": [["Ba", "2a", 0, 0, 0], ["Zn", "2b", 0, 0.4027, 0.5], ["B", "4c", 0.1725, 0.6915, 0.3748], ["O", "2b", 0, 0.7593, 0.5], ["O", "4c", 0.1999, 0.2776, 0.7821], ["O", "4c", 0.2122, 0.5465, 0.4103]], "relaxed_in": "r²SCAN", "starting_structure": "a calculated one, made by putting other elements into a structure from the Materials Project or the Crystallography Open Database and relaxing it with the learned potential PET-OMat"}, "values": {"filled_shells": {"Ba 5p": {"electrons_per_atom": 5.9, "centre_eV": -10.55, "lower_mark_eV": -10.7, "upper_mark_eV": -9.5}, "Zn 3d": {"electrons_per_atom": 9.9, "centre_eV": -4.32, "lower_mark_eV": -5.7, "upper_mark_eV": -2.2}, "B 2p": {"electrons_per_atom": 1.1, "centre_eV": -4.8, "lower_mark_eV": -7.5, "upper_mark_eV": -2.6}, "O 2p": {"electrons_per_atom": 5.1, "centre_eV": -3.03, "lower_mark_eV": -6.6, "upper_mark_eV": -0.7}}, "shares_within_0.3_eV_of_the_valence_band_top_percent": {"O 2p": 81, "Zn 3d": 14, "Ba 5d": 2, "B 2p": 1, "the rest": 2}, "shares_within_0.3_eV_of_the_conduction_band_bottom_percent": {"Ba 5d": 6, "O 2p": 6, "B 2p": 1, "the rest": 88}, "shares_of_the_highest_filled_state_percent": {"O 2p": 83, "Zn 3d": 13, "Ba 5d": 1, "the rest": 2}, "shares_of_the_lowest_empty_state_percent": {"Ba 5d": 5, "O 2p": 4, "the rest": 91}}, "ground_state": {"method": "r²SCAN", "program": "our DFT code", "energy_above_hull_meV_per_atom": 9, "magnetic_order": "none"}, "notes_on_the_results": {"notes": ["The highest energy at which Ba 5p holds most of the states is −10.34 eV, and the next band begins 2.20 eV above that.", "The rest of the states lies in shells that aren't named, such as most elements' outer s, or in no orbital, as between the atoms. At the conduction-band bottom it is so large that the named shells are a poor description. Most metals' empty p shells aren't projected on, so their neighbours' counts and shares take in part of that weight."]}, "run_times": {"this_property": ["Our DFT code, r²SCAN single point with density of states, 2 runs (9 atoms, 150 k-points, 1,694-point k-mesh for the density of states): 22 to 27 s each on 16 vCPUs (AMD EPYC).", "Of these, the runs added for the analysis of the shells (methods run: r²SCAN) used 5.9 vCPU-minutes.", "Of these, the runs added for the analysis of the band edges (methods run: r²SCAN) used 7.2 vCPU-minutes.", "A calculation may also rest on runs that weren't added for it."]}}